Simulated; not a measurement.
{"formula": "Ba2Y2O5", "space_group": "C2/m", "property": "large polarons", "method": {"name": "r²SCAN, by Fröhlich's model and Feynman's solution of it, from the band masses, the Born charges and the vibrations at Γ", "program": "dft", "known_error": "In our tests on six simple semiconductors and halides, the electrons' coupling lay within 20% of the value that follows from measurements in five (listed by Devreese, arXiv:cond-mat/0004497) and was half of it in CuCl (whose measured phonon we took from memory), and holes, edges of d or f bands and compounds of Pb, Bi or Po weren't tested."}, "notes": ["Masses are in electron masses, at the polar phonons' energy from each band edge, and α is the Fröhlich coupling. The model leaves out short-range forces, which can trap a carrier whatever its α.", "Here k is in the reciprocal vectors of the cell that is given.", "The remaining notes are on the crystal's structure and ground state.", "The gap in r²SCAN is typically 20 to 30% too narrow, by our tests."], "caution": "Some of these results are doubtful; see the notes after them.", "values": {"electron_frohlich_coupling": 2.55, "electron_polaron_binding_meV": 157, "electron_polaron_mass_m_e": 1.2, "hole_frohlich_coupling": 4.2, "hole_polaron_binding_meV": 265, "hole_polaron_mass_m_e": null, "mean_longitudinal_polar_phonon_meV": 59}, "structure": {"cell": {"a": 12.346, "b": 4.299, "c": 7.082, "beta": 123.71}, "sites": [["Ba", "4i", 0.3702, 0, 0.0214], ["Y", "4i", 0.1125, 0, 0.4132], ["O", "2a", 0, 0, 0], ["O", "4i", 0.1133, 0, 0.7265], ["O", "4i", 0.3442, 0, 0.6188]], "relaxed_in": "r²SCAN", "starting_structure": "a calculated one from the Alexandria database"}, "ground_state": {"method": "r²SCAN", "program": "dft", "energy_above_hull_meV_per_atom": 56, "magnetic_order": "none"}, "notes_on_the_results": {"notes": ["ε∞ is 3.91 and ε₀ is 16.6, and 1/ε∞ − 1/ε₀, as a mean over directions, is 0.195. The longitudinal polar modes that screen most lie between 44 and 69 meV.", "Electrons, at a point near k = (1, 0.33, 0): the conductivity mass is 0.72, and α uses ⟨√m⟩² = 0.73. Summed over the polar modes, α is 2.55, and with a mean phonon of 59 meV the length √(ħ/2mω) is 9.4 Å. The polaron is bound by 157 meV, and its mass is 1.2.", "Holes, at the zone-boundary point k = (1, 0, 0): the conductivity mass is 1.4, and α uses ⟨√m⟩² = 2.0. Summed over the polar modes, α is 4.20, and with a mean phonon of 59 meV the length √(ħ/2mω) is 5.7 Å. The polaron is bound by 265 meV, and its mass is 9.0. With the band's anisotropy, the coupling is taken to add to the polaron's mass as α = 5.88 would in a round band. By direction and band, the masses run from about 0.58 to 5.8 or more, so one mass stands for them only roughly. The polaron's mass counts as no value, since at so strong a coupling it rises steeply with any error in α, and the carrier may trap itself.", "The remaining notes are on the crystal's structure and ground state.", "Another structure of this formula, one built by analogy in space group Pbam, lies 5 meV per atom below the crystal."]}, "run_times": {"this_property": ["r²SCAN DFPT Γ-point phonons, permittivity and Born charges with their ground state (9 atoms, 72 k-points, further k-points of its own for the field's response): 19 s on 16 vCPUs (AMD EPYC).", "r²SCAN single point with band energies (9 atoms, 72 k-points, bands at 197 k-points): 10 s on 16 vCPUs (AMD EPYC).", "r²SCAN single point with band energies (9 atoms, 72 k-points, bands at 105 k-points): 14 s on 4 vCPUs (AMD EPYC).", "Together these used 8.7 vCPU-minutes."]}}